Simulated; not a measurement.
{"formula": "LaYIn6", "space_group": "P-6m2", "property": "optical response and colour of a metal", "method": {"name": "r²SCAN", "program": "dft", "known_error": "In our tests on 21 metals, its reflectance near 633 nm missed the measured one by 4 percentage points in the median, but by 19 to 28 in copper, TiN and AuAl₂, and in an earlier test by 38 in VN."}, "notes": ["The spectrum is that of independent particles, without local fields or spin–orbit coupling. The free electrons' damping isn't calculated, but taken as 0.1 eV. The transitions between bands are smeared by 0.1 eV, and their lifetimes, which would smooth peaks and dips, are left out.", "A reflectance is a flat surface's at normal incidence, and the colour is that of its mirror reflection in daylight. They and ε are means over polarisations. The film is free-standing and has that mean ε, and the sunlight is AM1.5G. The sphere is far smaller than the wavelength, and a value for a range is a mean over photon energy.", "r²SCAN misplaces the f levels of La, so the transitions from or to them are unreliable.", "The lowest plasmon is taken as the first energy at which ε₁ rises through zero with an ε₂ under 2, or under 5 if that zero is sharp. The strongest peak of energy loss can lie far higher. Over 8 eV ε₁ often grazes zero, so the plasmon can be many eV wide, and another zero could have counted. Its energy hasn't been tested against measurement."], "caution": "The crystal's structure or ground state is in some doubt; see the notes after the results.", "values": {"unscreened_plasma_energy_of_free_electrons_eV": 3.83, "least_unscreened_plasma_energy_over_polarisations_eV": 3.38, "polarisation_of_plasmon_and_onset": "along c", "lowest_plasmon_eV": 12.03, "interband_onset_eV": null, "reflectance_percent": {"450 nm": 62, "550 nm": 69, "633 nm": 73, "650 nm": 73}, "permittivity_at_633_nm": {"ε1": -20, "ε2": 29}, "interband_ε2": {"0.5 eV": 84, "0.75 eV": 59, "1 eV": 64, "1.25 eV": 57, "1.5 eV": 47, "2 eV": 26, "3 eV": 14, "5 eV": 6.6}, "plasmonic_quality_−ε1/ε2_at_633_nm": 0.69, "colour_CIELAB": {"L*": 87, "a*": 0, "b*": 7, "C*": 7}, "sunlight_absorbed_by_an_opaque_piece_percent": 31, "daylight_through_a_10_nm_film_percent": 18, "width_of_hyperbolic_range_eV": 0.0, "absorption_of_a_small_sphere_in_water_um2_per_um3": {"400 to 700 nm": 13, "700 to 1350 nm": 2.7}, "mean_interband_ε2_from_800_to_2500_nm": 60}, "structure": {"cell": {"a": 6.856, "c": 5.095}, "sites": [["La", "1a", 0, 0, 0], ["Y", "1d", "1/3", "2/3", 0.5], ["In", "3j", 0.5084, 0.4916, 0], ["In", "3k", 0.8187, 0.1813, 0.5]], "relaxed_in": "r²SCAN", "starting_structure": "a calculated one from the Alexandria database"}, "ground_state": {"method": "r²SCAN", "program": "dft", "energy_above_hull_meV_per_atom": 39, "magnetic_order": "none"}, "notes_on_the_results": {"notes": ["The free electrons' plasma energy is 3.83 eV (3.4 across c and 4.6 along c). The plasmon is given for light polarised along c, where the crystal conducts best. That polarisation's ε₁ first rises through zero at 1.03 eV, but with an ε₂ of 50 that is too damped to count as a plasmon. The lowest zero that is sharp, or has little loss, is the plasmon at 12.03 eV.", "Up to 8 eV, the mean ε₂ of the transitions between bands has a local peak of 86 at 0.4 eV. For light polarised along c, the ε₂ of the transitions between bands is already over 1 at 0.3 eV, the lowest energy that is looked at, so no onset is given. A clear window, in which it stays under 1 just above the plasmon, is looked for only where the plasmon lies under 5 eV.", "The absorption of a small sphere of it in water has no strong, clear peak between 0.5 and 5 eV, but rises to 70 μm² per μm³ by 5 eV. The sphere's plasmon needs ε₁ near −3.5 and a small ε₂.", "From 0.38 eV to 1.03 eV, ε₁ is negative for one polarisation and positive for another, and that is the widest of several such stretches. But to count as hyperbolic it has to be larger in size than ε₂ in both, and no such range is 0.05 eV wide. Within that stretch it comes nearest at 0.78 eV, where ε is 19 + 60i across c and −19 + 61i along c.", "The remaining notes are on the crystal's structure and ground state.", "Another structure of this formula, one from the Materials Project in space group P4/mmm, lies 35 meV per atom below the crystal."]}, "run_times": {"this_property": ["r²SCAN single point with independent-particle optics (8 atoms, 441 k-points, 126 bands, k·p interpolation between the k-points): 2.1 min on 4 vCPUs (Intel Xeon)."]}}